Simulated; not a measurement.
{"formula": "RaSbO2Br", "space_group": "Cmcm", "property": "relaxed structure and formation energy", "method": {"name": "r²SCAN", "program": "dft", "known_error": "On oxides and halides in our tests, it missed measured formation enthalpies by 0.07 eV per atom and volumes by 1% on average."}, "notes": ["A learned potential took the relaxation's first steps, and DFT finished it. No distortion of lower symmetry was looked for, except any that an order of spins or orbitals brings, so the crystal may be unstable against one.", "The values with spin–orbit coupling rest on a further run, with no atom moved. All the others leave it out.", "The hull is built from a list of measured and predicted phases of these elements, in the same method. Most of those were relaxed by a learned potential and then loosely by DFT, which in a few left the potential's cell as it was.", "The formation energy is relative to bcc Ra, rhombohedral Sb, O₂ molecules and solid Br₂.", "Our list of phases has no other structure of this formula, so none was compared.", "Nearly all the compounds of Ra from which the hull is built are copies of like elements' compounds, so a missing competing phase is likelier than usual.", "Radium has no stable isotope, so this crystal is radioactive.", "The gap in r²SCAN is typically 20 to 30% too narrow, by our tests."], "values": {"formation_energy_eV_per_atom": -2.154, "energy_above_hull_meV_per_atom": 0, "cohesive_energy_eV_per_atom": 4.36, "band_gap_eV": 2.98, "gap_is_direct": false, "least_direct_gap_eV": 3.0, "density_g_per_cm3": 6.38, "volume_Å3_per_atom": 23.93, "magnetic_order": "none", "formation_energy_with_spin_orbit_eV_per_atom": -2.145, "band_gap_with_spin_orbit_eV": 2.97, "least_direct_gap_with_spin_orbit_eV": 2.98, "dimensions_of_bonding": 3, "is_polar": false, "nearest_neighbours_Å": {"Sb–O": 2.09, "Ra–O": 2.82, "Ra–Br": 3.36}, "neighbours": {"Ra": "4 O at 2.82 Å and 4 Br (2 at 3.36 and 2 at 3.52 Å) [RaO₄Br₄ square antiprism]", "Sb": "4 O at 2.09 Å [SbO₄, all to one side, with angles of 75, 84 and 130°]", "O": "2 Sb at 2.09 Å (105° apart) and 2 Ra at 2.82 Å", "Br": "4 Ra (2 at 3.36 and 2 at 3.52 Å)"}, "shortest_distances_of_other_pairs_Å": {"Sb–Sb": 3.32, "Ra–Sb": 3.98}, "lowest_mixture_of_other_formulas": [{"formula": "RaSb2O6", "space_group": "P-31m", "share_of_atoms": 0.386, "formation_energy_eV_per_atom": -2.045, "structure_is_by_analogy": true}, {"formula": "RaBr2", "space_group": "Pnma", "share_of_atoms": 0.3, "formation_energy_eV_per_atom": -2.504, "structure_is_by_analogy": true}, {"formula": "Ra2Sb2O5", "space_group": "Pnma", "share_of_atoms": 0.257, "formation_energy_eV_per_atom": -2.199, "structure_is_by_analogy": true}, {"formula": "Sb", "share_of_atoms": 0.057}], "energy_above_that_mixture_meV_per_atom": -49}, "structure": {"cell": {"a": 6.065, "b": 14.055, "c": 5.615}, "sites": [["Ra", "4c", 0, 0.1209, 0.25], ["Sb", "4c", 0, 0.4372, 0.25], ["O", "8e", 0.2895, 0, 0], ["Br", "4c", 0, 0.7474, 0.25]], "relaxed_in": "r²SCAN", "before_relaxation": {"source": "a guess, made by putting other elements into another crystal's structure, with its cell estimated from like compounds, by learned potentials and a fit to DFT's volumes", "space_group": "Cmcm", "cell": {"a": 6.139, "b": 13.829, "c": 5.655}, "sites": [["Ra", "4c", 0, 0.1191, 0.25], ["Sb", "4c", 0, 0.4348, 0.25], ["O", "8e", 0.2912, 0, 0], ["Br", "4c", 0, 0.7474, 0.25]]}}, "notes_on_the_results": {"notes": ["Through its 4 O and 4 Br, Ra shares edges with 6 Ra and 2 Sb, and corners with 4 Ra and 4 Sb. Through its 4 O, Sb shares edges with 2 Ra and 2 Sb, and corners with 4 Ra.", "The relaxed crystal is itself among the listed phases, one built by analogy with a form of BaSbO₂Br.", "No moments survive from a start with parallel spins.", "The band gap is indirect, from a point near k = (0.44, 0, 0) to a point near k = (0.35, 0.02, 0). At their nearest, the two edges' k-points lie 0.10 Å⁻¹ apart. The least direct gap lies at a point near k = (0.37, 0, 0). Here k is in the reciprocal axes of the conventional cell."]}, "run_times": {"relaxation_and_ground_state": ["The learned potential PET-MAD, first guess at the structure, which DFT may not use (10 atoms): 11 s on 4 vCPUs (AMD EPYC).", "r²SCAN single point, 3 runs (10 atoms): from 14 s (36 k-points) to 52 s (48 k-points, spin-polarised) on 4 vCPUs (Intel Xeon), summing to 1.8 min.", "r²SCAN relaxation (10 atoms, 48 k-points, 7 steps): 97 s on 4 vCPUs (Intel Xeon).", "r²SCAN single point with band energies, 3 runs (10 atoms, 48 k-points): from 25 s (bands at 26 k-points) to 43 s (bands at 73 k-points) on 4 vCPUs (Intel Xeon), summing to 1.7 min.", "r²SCAN+SOC single point with band energies (10 atoms, 36 k-points, bands at 14 k-points): 44 s on 16 vCPUs (Intel Xeon).", "Together these used 33 vCPU-minutes."]}}